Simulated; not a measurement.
{"formula": "C18H6F18N2", "space_group": "P-1", "property": "refractive index and optical absorption", "method": {"name": "r²SCAN+rVV10 by independent particles, moved to HSE06's gap, without excitons, local fields, phonons or spin–orbit coupling", "program": "dft", "known_error": "In our tests on three crystals of molecules or rare-gas atoms the refractive index was 6 to 9% too high, partly because their relaxed cells are denser than the measured ones."}, "notes": ["Local fields, which are strong in a molecule or a molecular ion, would lower the index most along its bonds, and can halve the birefringence.", "The onsets rest on HSE06's gap, which is too narrow in such crystals, and leave out excitons, which lower a real edge and so take back much of that error, or reverse it. In our two tests, that gap lay 0.3 and 0.4 eV above the measured edge of absorption.", "Coordinates of k are in the reciprocal axes of the conventional cell.", "The remaining notes are on the crystal's structure and ground state.", "In a crystal of molecules, the gap in r²SCAN+rVV10 was typically 35 to 45% narrower than by G₀W₀ in our tests."], "values": {"refractive_index_at_long_wavelengths": 1.63, "electronic_permittivity": 2.67, "refractive_index_at_589_nm": 1.67, "refractive_index_at_589_nm_by_polarisation": {"at 49° from b": 1.47, "at 43° from b": 1.7, "at 44° from a": 1.83}, "birefringence_at_long_wavelengths": 0.297, "birefringence_at_589_nm": 0.356, "abbe_number": 20, "onset_of_direct_absorption_at_1_per_μm_eV": 4.17, "onset_above_band_gap_eV": 0.17, "onset_of_direct_absorption_at_10_per_μm_eV": 4.17, "direct_absorption_at_589_nm_per_μm": 0, "efficiency_of_an_ideal_solar_cell_0.5_μm_thick_by_direct_absorption_percent": 0.0}, "structure": {"cell": {"a": 4.883, "b": 5.146, "c": 18.277, "alpha": 84.16, "beta": 86.94, "gamma": 92.07}, "sites": [["C", "2i", 0.0072, 0.4175, 0.3649], ["C", "2i", 0.0348, 0.748, 0.5703], ["C", "2i", 0.138, 0.1995, 0.7178], ["C", "2i", 0.1698, 0.3787, 0.6472], ["C", "2i", 0.2041, 0.3421, 0.7862], ["C", "2i", 0.197, 0.3055, 0.9291], ["C", "2i", 0.232, 0.161, 0.8588], ["C", "2i", 0.3744, 0.344, 0.5941], ["C", "2i", 0.3953, 0.5168, 0.5297], ["H", "2i", 0.0961, 0.0878, 0.4411], ["H", "2i", 0.1712, 0.3852, 0.3251], ["H", "2i", 0.5153, 0.1874, 0.6011], ["N", "2i", 0.2308, 0.7179, 0.5187], ["F", "2i", -0.0036, 0.4903, 0.2028], ["F", "2i", 0.0402, 0.9646, 0.8645], ["F", "2i", 0.0635, 0.6325, 0.0598], ["F", "2i", 0.1247, 0.9006, 0.2721], ["F", "2i", 0.2672, 0.149, 0.987], ["F", "2i", 0.3066, -0.0038, 0.7163], ["F", "2i", 0.358, 0.5224, 0.9226], ["F", "2i", 0.4436, 0.4813, 0.7707], ["F", "2i", 0.4821, 0.0604, 0.8574]], "relaxed_in": "r²SCAN+rVV10", "starting_structure": "a measured one from the Crystallography Open Database"}, "ground_state": {"method": "r²SCAN+rVV10", "program": "dft", "energy_above_hull_meV_per_atom": 229, "magnetic_order": "none"}, "notes_on_the_results": {"notes": ["Every transition is moved up by 0.72 eV, which makes the least direct gap 4.17 eV, as in HSE06. The band gap in HSE06 is 3.99 eV, and without phonons nothing is absorbed between the two.", "The transition across r²SCAN+rVV10's least direct gap, at the zone-boundary point k = (−0.5, 0.5, 0.5), is weak: its Kane energy 2|p|²/m is 0.44 eV, as a mean over polarisations. The first transition at that point whose mean Kane energy is 1 eV or more lies 0.05 eV higher. But absorption is strong just above that gap, so the transition across the least direct gap doesn't describe the edge.", "The polarisations' onsets lie close together: their spread, from where one reaches 1 per μm to where all do, is 0.04 eV.", "Up to 11 eV, the mean ε₂, smoothed by 0.1 eV, has 5 peaks, of which the lowest in energy and the most prominent are 3.4 at 4.3 eV, 1.9 at 5.6 eV, 1.2 at 6.7 eV and 0.58 at 9.3 eV.", "The remaining notes are on the crystal's structure and ground state.", "Its volume ends 6% smaller than in the measured structure from which it began. The calculation leaves out thermal and zero-point expansion."]}, "run_times": {"this_property": ["HSE06 single point with band energies (44 atoms, 16 k-points, bands at 5 k-points): 82 s on 16 vCPUs (Intel Xeon).", "r²SCAN+rVV10 single point with independent-particle optics (44 atoms, 48 k-points, 12-point k-mesh for the optics, 216 bands, k·p interpolation between the k-points): 46 s on 16 vCPUs (Intel Xeon).", "r²SCAN+rVV10 single point with independent-particle optics (44 atoms, 48 k-points, 1 k-point for the optics, 63 empty bands): 35 s on 16 vCPUs (Intel Xeon).", "Together these used 43 vCPU-minutes."]}}